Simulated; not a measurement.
{"formula": "Rb2SiTe2Se", "space_group": "C2/m", "property": "Bader charges", "method": {"name": "r²SCAN+rVV10, with Bader's analysis of the density", "program": "our DFT code", "known_error": "In our tests on over 100 crystals, our DFT code's and VASP's mean charges of an element differed by 0.01 e in the median, and by about 0.3 e at most, in perchlorates, where our DFT code's match a calculation with all the electrons."}, "notes": ["Sites are numbered by element in the order of the structure's list, and are given only where an element's atoms differ by 0.05 e or more.", "A Bader charge is not an oxidation state: in a salt it's usually smaller, and in an alloy it also counts how the atoms share the space.", "Our own script averages the atoms' charges, and gives any maximum of the density on a bond between two like atoms of a non-metal or metalloid to those atoms.", "The values leave out spin–orbit coupling.", "The remaining notes are on the crystal's structure and ground state.", "The gap in r²SCAN+rVV10 is typically 20 to 30% too narrow, by our tests."], "structure": {"cell": {"a": 14.584, "b": 7.333, "c": 10.525, "beta": 126.12}, "sites": [["Rb", "4i", 0.0853, 0, 0.3548], ["Rb", "4i", 0.2902, 0, 0.1733], ["Si", "4i", 0.3897, 0, 0.8246], ["Te", "4i", 0.2001, 0, 0.7671], ["Te", "4i", 0.3981, 0, 0.5985], ["Se", "4g", 0, 0.2619, 0]], "relaxed_in": "r²SCAN+rVV10", "starting_structure": "a calculated one from the Open Quantum Materials Database"}, "values": {"mean_charges_e": {"Rb": 0.8, "Si": 1.47, "Te": -0.93, "Se": -1.21}, "charges_of_unlike_sites_e": {"Te1": -0.96, "Te2": -0.9}, "mean_basin_volumes_Å3": {"Rb": 30.6, "Si": 13.2, "Te": 55.9, "Se": 41.1}}, "ground_state": {"method": "r²SCAN+rVV10", "program": "our DFT code", "energy_above_hull_meV_per_atom": 4, "magnetic_order": "none"}, "run_times": {"this_property": ["Our DFT code, r²SCAN+rVV10 single point with Bader charges (12 atoms, 96 k-points): 17 s on 16 vCPUs (Intel Xeon)."]}}